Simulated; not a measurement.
{"formula": "Na4Au2SbP", "space_group": "Amm2", "property": "refractive index and optical absorption", "method": {"name": "r²SCAN by independent particles, moved to HSE06's gap, without excitons, local fields, phonons or spin–orbit coupling", "program": "dft", "known_error": "In our tests on 54 crystals with direct gaps over 1.2 eV, it missed the refractive index measured below the gap by 3% on average, while Abbe numbers were about a quarter too high, and absorption near the edge was often only half the measured."}, "notes": ["If p, d or f levels of Au and Sb form a band edge, spin–orbit coupling mixes them, which can brighten a weak or forbidden transition, though not one that parity forbids, and can shrink the spread between polarisations.", "Coordinates of k are in the reciprocal axes of the conventional cell.", "The remaining notes are on the crystal's structure and ground state.", "With spin–orbit coupling a gap in r²SCAN is usually too narrow, so it needn't be nearer the real one than the gap without."], "caution": "Some of these results are doubtful; see the notes after them.", "structure": {"cell": {"a": 5.776, "b": 8.979, "c": 7.274}, "sites": [["Na", "4d", 0, 0.1743, 0], ["Na", "4e", 0.5, 0.1835, 0.303], ["Au", "4c", 0.2511, 0, 0.6828], ["Sb", "2a", 0, 0, 0.3717], ["P", "2b", 0.5, 0, 0.9456]], "relaxed_in": "r²SCAN", "starting_structure": "a calculated one from the Open Quantum Materials Database"}, "values": {"refractive_index_at_long_wavelengths": 3.43, "electronic_permittivity": 12.2, "refractive_index_at_589_nm": 3.05, "refractive_index_at_589_nm_by_polarisation": {"along a": 1.92, "along b": 3.0, "along c": 4.25}, "birefringence_at_long_wavelengths": 1.534, "birefringence_at_589_nm": 2.331, "abbe_number": null, "onset_of_direct_absorption_at_1_per_μm_eV": 1.03, "onset_above_band_gap_eV": 0.3, "onset_of_direct_absorption_at_10_per_μm_eV": 1.29, "direct_absorption_at_589_nm_per_μm": 20, "efficiency_of_an_ideal_solar_cell_0.5_μm_thick_by_direct_absorption_percent": 21.1}, "ground_state": {"method": "r²SCAN", "program": "dft", "energy_above_hull_meV_per_atom": 10, "magnetic_order": "none"}, "notes_on_the_results": {"notes": ["Every transition is moved up by 0.19 eV, which makes the least direct gap 0.75 eV, as in HSE06. That is also its band gap, to within 0.02 eV.", "The transition across r²SCAN's least direct gap, at the zone-boundary point k = (0, 1, 0), is weak: its Kane energy 2|p|²/m is 0.68 eV, as a mean over polarisations (0.00 along a, 2.0 along b and 0.00 along c). The first transition at that point whose mean Kane energy is 1 eV or more lies 0.34 eV higher.", "Some polarisation reaches 1 per μm at 0.79 eV, and at 1.41 eV all of them do, a spread of 0.63 eV. By axis, it is first reached at 1.05 eV along a, 0.79 eV along b and 1.41 eV along c.", "Up to 8 eV, the mean ε₂, smoothed by 0.1 eV, has peaks of 16 at 1.5 eV and 14 at 3.1 eV.", "Light of 589 nm lies above the direct gap, so the index there is the real part of a complex one, which we haven't tested and which can change fast with the wavelength. The mean index rises by 0.6658 from 656 to 486 nm, for an Abbe number of 3.1, which doesn't count, since the crystal absorbs at or near those wavelengths.", "The mean indices, the absorption, its onsets and the efficiency are from n and k averaged over the three principal polarisations, whose permittivities are the eigenvalues of the complex tensor. The electronic permittivity is the mean of those eigenvalues in the static limit, and so needn't be the mean index squared. At 589 nm the three polarisations have indices of 1.92, 3.00 and 4.25, and coefficients 4πk/λ of 35, 5.8 and 20 per μm. Where the polarisations differ much, a real film or powder can be far from their mean, depending on its grains' size and orientation.", "Sunlight (AM1.5G) offers 58.7 mA/cm² above the band gap of 0.73 eV, of which a film 500 nm thick on a mirror, with no reflection at its front, absorbs 50.6. With only the radiative loss of a perfect absorber with that gap, a film's efficiency would be 21.1%.", "Spin–orbit coupling, which is left out, narrows the least direct gap by 0.10 eV, and may move the onsets by as much.", "The onsets share the error of HSE06's gap. In our tests on 27 semiconductors to which it gave under 1 eV, HSE06 missed the measured gap by 0.2 eV on average.", "The remaining notes are on the crystal's structure and ground state.", "Without spin–orbit coupling, a narrow gap in r²SCAN of a compound of Sb, Te, Hg or Tl can be too wide as well as too narrow."]}, "run_times": {"this_property": ["HSE06 single point with band energies (8 atoms, 105 k-points, bands at 5 k-points): 31 s on 16 vCPUs (Intel Xeon).", "r²SCAN single point with independent-particle optics (8 atoms, 160 k-points, 80-point k-mesh for the optics, 83 bands, k·p interpolation between the k-points): 70 s on 4 vCPUs (Intel Xeon).", "r²SCAN single point with independent-particle optics (8 atoms, 160 k-points, 1 k-point for the optics, 13 empty bands): 29 s on 4 vCPUs (Intel Xeon).", "Together these used 15 vCPU-minutes."]}}